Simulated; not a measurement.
{"formula": "Rb2Sn2SbAs", "space_group": "P3m1", "property": "band gap", "method": {"name": "HSE06, without phonons or spin–orbit coupling, but for the values that name the coupling", "program": "dft", "known_error": "In our tests on 27 semiconductors to which it gave under 1 eV, HSE06 missed the measured gap by 0.2 eV on average."}, "notes": ["HSE06's band edges were sought on its k-mesh, at points where the ground state's bands lie at or near their edges, and where its own levels pointed to a narrower gap. So a place that symmetry doesn't fix is usually taken from those bands, and is only rough.", "The change that spin–orbit coupling makes to the gap is from HSE06 made self-consistent with it.", "In our tests on 16 gaps under 4 eV, HSE06 with the coupling was 0.2 eV narrower than measured on average, and it can be 1 eV narrower in an ionic crystal.", "Coordinates of k are in the reciprocal axes of the conventional cell."], "values": {"band_gap_eV": 0.51, "gap_type": "indirect", "valence_top_at": "near k = (0.04, 0.04, 0)", "conduction_bottom_at": "Γ", "least_direct_gap_eV": 0.58, "least_direct_gap_at": "Γ", "band_gap_with_spin_orbit_eV": 0.4, "least_direct_gap_with_spin_orbit_eV": 0.46}, "structure": {"cell": {"a": 4.293, "c": 13.374}, "sites": [["Rb", "1a", 0, 0, 0], ["Rb", "1b", "1/3", "2/3", 0.4823], ["Sn", "1c", "2/3", "1/3", 0.2713], ["Sn", "1c", "2/3", "1/3", 0.7877], ["Sb", "1a", 0, 0, 0.6795], ["As", "1b", "1/3", "2/3", 0.1773]], "relaxed_in": "r²SCAN+rVV10", "starting_structure": "a calculated one from the Open Quantum Materials Database"}, "ground_state": {"method": "r²SCAN+rVV10", "program": "dft", "energy_above_hull_meV_per_atom": 13, "band_gap_eV": 0.39, "band_gap_with_spin_orbit_eV": 0.3, "magnetic_order": "none"}, "notes_on_the_results": {"notes": ["At their nearest, the two edges' k-points lie 0.11 Å⁻¹ apart.", "The coupling changes the ground state's gap by at most a third, and on average narrows its direct gaps by under a third of the least one, so the bands are taken not to be inverted by it."]}, "run_times": {"this_property": ["HSE06 single point with band energies (6 atoms, 98 k-points, bands at 5 k-points): 63 s on 16 vCPUs (Intel Xeon).", "HSE06+SOC single point with band energies (6 atoms, 98 k-points, bands at 3 k-points): 3.0 min on 16 vCPUs (AMD EPYC).", "Together these used 64 vCPU-minutes."]}}